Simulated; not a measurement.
{"formula": "Ca2FeWO6", "space_group": "P2_1/c", "property": "pair of antisites", "of": {"defect": "Ca and Fe on each other's sites", "charge": 0}, "method": {"name": "r²SCAN+U (U = 2.5 eV on Fe and 3 eV on W) supercell, relaxed in a fixed cell", "program": "dft", "known_error": "It wasn't checked against measurement; in our tests larger cells changed it by up to 0.52 eV, and may change it by more where the two atoms aren't neighbours or leave their sites."}, "notes": ["Two nearby atoms of unlike elements, from among Ca, Fe and W, were exchanged in an antiferromagnetic supercell of 80 atoms that repeats every 10.9 Å, and all atoms were relaxed in the fixed cell.", "Only the neutral defect was calculated, though in a crystal with a gap a charged one may cost less.", "The values leave out spin–orbit coupling.", "The remaining notes are on the crystal's structure and ground state.", "In our tests on oxides, the gap in r²SCAN with a U missed measured ones by 0.5 eV on average, and was about as often too wide as too narrow.", "r²SCAN+U can choose the wrong magnetic order, or give one to a crystal that really has none."], "caution": "Some of these results are doubtful; see the notes after them.", "structure": {"cell": {"a": 5.445, "b": 5.675, "c": 9.448, "beta": 126.05}, "sites": [["Ca", "4e", 0.2629, 0.0599, 0.7473], ["Fe", "2a", 0, 0, 0], ["W", "2d", 0.5, 0, 0.5], ["O", "4e", 0.1588, 0.0317, 0.2576], ["O", "4e", 0.261, 0.6847, 0.0471], ["O", "4e", 0.3723, 0.2181, 0.0528]], "relaxed_in": "r²SCAN+U (U = 2.5 eV on Fe and 3 eV on W)", "starting_structure": "a calculated one from the Materials Project"}, "values": {"energy_to_exchange_two_nearby_atoms_eV": 1.26}, "ground_state": {"method": "r²SCAN+U", "program": "dft", "energy_above_hull_meV_per_atom": 0, "magnetic_order": "antiferromagnetic"}, "notes_on_the_results": {"notes": ["The cheapest pair is Ca–Fe (3.13 Å), whose exchange takes 1.26 eV.", "The mean distance to the atoms that were nearest to each site goes from 2.43 to 2.42 Å with Fe on Ca's site (6 O, which end at 2.03 to 3.20 Å) and from 2.13 to 2.24 Å with Ca on Fe's site (6 O). Those atoms are each site's nearest before the swap, and needn't be so afterwards. The only distance that shortens by 0.4 Å or more, to under 3.6 Å, is O–O, from 3.28 to 2.86 Å.", "The exchanged atoms' moments: Fe +3.4 μB, against +3.4 on its own site. Each is counted in a sphere whose size follows the atom's shortest bond, so part of a change can come from that. The crystal's gap in r²SCAN+U is 1.77 eV, and the swap leaves no level deep in it, and no free electrons or holes.", "With a U, electrons can settle in several states. Those beside the swap weren't fully searched, and no start moved an electron between atoms, so a lower state may have been missed.", "A learned potential (PET-OMat) gave DFT its first guesses, and found no other low minimum by pushing the atoms around this pair, leaving aside any in which it goes back. Also relaxed: Ca–Fe (3.26 Å), 0.04 eV higher; Ca–Fe (3.45 Å), 0.06 eV higher. Further pairs were relaxed only with that potential, which puts Fe–W (3.82 Å), Fe–W (3.93 Å), Ca–W (3.16 Å) and 2 more higher, though it can misrank them.", "The remaining notes are on the crystal's structure and ground state.", "The lowest calculated mixture of competing phases rests on the fitted energy of Fe, with which that metal's compounds are usually off by 0.1 eV for each of its atoms, and seldom by over 0.3. Alloys and other metal-rich compounds of Fe are left out in r²SCAN+U, and one of them might lower the mixture."]}, "run_times": {"this_property": ["The learned potential PET-OMat, relaxations of a supercell with an antisite pair (80 atoms, 8 defect positions): 86 s on 16 vCPUs (AMD EPYC).", "r²SCAN+U relaxation in a fixed cell, 4 runs (80 atoms, 6 k-points, spin-polarised): from 91 s (5 steps) to 1.9 min (6 steps) on 16 vCPUs, summing to 6.7 min.", "r²SCAN+U single point, 6 runs (80 atoms, spin-polarised): from 51 s (6 k-points) to 89 s (16 k-points) on 16 vCPUs (AMD EPYC), summing to 6.8 min.", "r²SCAN+U single point, 2 runs (40 atoms, spin-polarised): 29 s (12 k-points) and 41 s (32 k-points) on 4 vCPUs.", "Together these used 4.1 vCPU-hours.", "Its runs, timed or not, include those on the perfect crystal."]}}